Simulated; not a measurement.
{"formula": "MoSe2", "space_group": "R3m", "property": "point defect", "of": {"defect": "Mo on Se's site", "site": ["Se", "3a", 0, 0, 0.4178]}, "method": {"name": "r²SCAN+rVV10 supercell at one k-point, searched from several starting structures in PBEsol, corrected for its size, and set against HSE06's band edges", "program": "VASP 6.6.1, with our DFT code for the band edges and the permittivity, and pydefect 0.10.1 for the correction", "known_error": "This sort of defect wasn't checked systematically, but donors' levels deeper than 0.1 eV were 0.4 eV from measured ones on average, and anion vacancies' 0.6 eV; formation energies were 0.5 eV off for Schottky and Frenkel pairs, nearly all in halides, and a like calculation of neutral oxygen vacancies was 0.8 eV off."}, "notes": ["Charges from +2 to −4 were calculated, in a supercell of 48 atoms whose images lie 10.1 Å apart. There, at one mean-value k-point, away from Γ, VASP relaxed 30 defect structures with PBEsol, and then, with r²SCAN+rVV10, the best at each charge that the defect held. A relaxation stops, often at its first step in the second functional, once it is predicted to gain under 4 meV more in the first or 8 meV in the second, and that gain is counted. One that runs out of steps may have up to 50 meV left. The size correction (after Kumagai and Oba) uses a static permittivity of 6.9 to 16.4 by axis. Of two sites it is on the one that is lowest at a charge of 0, by 0.07 eV in PBEsol. Its other charges were started only there, and on another site its levels may differ.", "Where Mo has a partly filled d or f shell, its levels are less sure, since r²SCAN misplaces such a shell.", "Each charge's spin was chosen in PBEsol, at a k-point that splits degenerate levels, so a higher one may be the true one. An electron that might trap itself beside it wasn't sought. Only the nearest neighbours are listed, so longer bonds may be left out."], "caution": "Some of these results are doubtful; see the notes after them.", "structure": {"cell": {"a": 3.308, "c": 19.602}, "sites": [["Mo", "3a", 0, 0, 0], ["Se", "3a", 0, 0, 0.2489], ["Se", "3a", 0, 0, 0.4178]], "relaxed_in": "r²SCAN+rVV10", "starting_structure": "a calculated one from the Open Quantum Materials Database"}, "values": {"host_band_gap_eV": 1.41, "stable_charges": [1, 0, -1], "transition_levels": [{"charges": "+1/0", "above_valence_band_eV": 0.25, "below_conduction_band_eV": 1.16}, {"charges": "0/-1", "above_valence_band_eV": 0.68, "below_conduction_band_eV": 0.72}], "formation_energy_with_fermi_level_at_valence_band_top_eV": {"+2": 3.51, "+1": 3.33, "0": 3.58, "-1": 4.26}, "formation_energy_with_fermi_level_in_mid_gap_eV": 3.56, "growth_for_these_energies": {"favours_the_defect": "most", "chemical_potentials_from_elements_at_0_K_eV": {"Mo": 0.0, "Se": -1.13}, "in_equilibrium_with": ["elemental Mo"]}, "opposite_growth": {"chemical_potentials_from_elements_at_0_K_eV": {"Mo": -2.26, "Se": 0.0}, "in_equilibrium_with": ["elemental Se"], "adds_to_formation_energy_eV": 3.39}, "unpaired_electrons": {"+1": 1, "0": 2, "-1": 3}, "capture_of_a_carrier": {"charge_before": 0, "captures": "electron", "zero_phonon_line_eV": 0.73, "relaxation_energy_eV": 0.11, "mean_phonon_energy_meV": 21, "huang_rhys_factor": 5.0, "classical_barrier_to_nonradiative_capture_eV": 0.91, "emission_peak_if_radiative_eV": 0.62, "emission_width_at_300_K_eV": 0.18}}, "ground_state": {"method": "r²SCAN+rVV10", "program": "our DFT code", "energy_above_hull_meV_per_atom": 0, "magnetic_order": "none"}, "notes_on_the_results": {"notes": ["Aligned by the mean electrostatic potential, HSE06's valence-band top lies 0.22 eV below r²SCAN+rVV10's, and its conduction-band bottom 0.20 eV above r²SCAN+rVV10's, whose gap is 0.99 eV with the supercell's settings. Unless it is said below, a deep level stays put while those edges move, so its depth changes by that edge's shift.", "At a charge of 0, with two unpaired electrons and 57% of the atoms' spin on one Mo, it has 3 Mo at 2.66 to 2.69 Å and 6 Se at 3.19 to 3.25 Å, where Se had 3 Mo at 2.53 Å and 6 Se at 3.31 Å. At a charge of −1, with three unpaired electrons and 61% of the atoms' spin on one Mo, it has 3 Mo at 2.76 Å and 6 Se at 3.20 to 3.26 Å, where Se had 3 Mo at 2.53 Å and 6 Se at 3.31 Å, and lies 0.3 Å off the site. At a charge of +1, with one unpaired electron and 57% of the atoms' spin on one Mo, it has 3 Mo at 2.58 to 2.61 Å, where Se had 3 Mo at 2.53 Å.", "At a charge of 0 the defect can capture an electron from the conduction-band bottom, which frees 0.73 eV. The atoms then move, by 1.4 amu^½ Å in mass-weighted distance, and give 0.11 eV to phonons, so the emission peaks at 0.62 eV. By the forces that set off that motion, the phonons' mean energy is 21 meV, and so the Huang–Rhys factor is 5.0. That makes the band 0.11 eV wide at half its height in the cold, and 0.18 eV at 300 K. The two states' parabolas cross 0.91 eV up, which is the classical barrier to capture without light. Any error in HSE06's gap passes into these energies. Stiff modes rule the phonons' mean energy, so the Huang–Rhys factor is a lower bound. In our tests in GaN, this method's emission peaks were 0.15 to 0.9 eV too low.", "With the Fermi level at the valence-band top, the formation energy is 6.72 eV at a charge of −2 and 11.00 eV at −4. By these runs those charges are never stable, and in a larger cell the defect may not keep them.", "The remaining notes are on the crystal's structure and ground state.", "At its size, the gap in r²SCAN+rVV10 is typically 20 to 40% too narrow, by our tests, and can be under half the real one."]}, "run_times": {"this_property": ["Our DFT code, r²SCAN single point, 2 runs (3 atoms): 2 s (196 k-points) and 3 s (722 k-points) on 4 vCPUs (AMD EPYC).", "Our DFT code, r²SCAN single point with band energies, 4 runs (3 atoms): from 3 s (196 k-points, bands at 19 k-points) to 4 s (432 k-points, bands at 4 k-points) on 4 vCPUs (AMD EPYC), summing to 14 s.", "Our DFT code, HSE06 single point with band energies (3 atoms, 256 k-points, bands at 4 k-points): 20 s on 16 vCPUs (AMD EPYC).", "Our DFT code, r²SCAN DFPT Γ-point phonons, permittivity and Born charges with their ground state (3 atoms, 256 k-points, 256-point k-mesh for the density and further k-points of its own for the field's response): 13 s on 4 vCPUs (AMD EPYC).", "pydefect, finite-size charge corrections, 33 runs: 2 to 4 s each on 4 vCPUs (AMD EPYC), summing to 78 s.", "Its runs, timed or not, include those on the perfect crystal, and any on an element, but not those behind its hull of competing phases."]}}